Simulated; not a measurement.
{"formula": "Ba3TeO4Cl2", "space_group": "Amm2", "property": "band gap", "method": {"name": "HSE06, without phonons or spin–orbit coupling, but for the values that name the coupling", "program": "dft", "known_error": "In our tests on crystals other than halides to which it gave 4 to 6 eV, HSE06 missed 14 measured band gaps by 0.4 eV on average, nearly always too narrow, and 28 edges of absorption by as much, either way."}, "notes": ["HSE06's band edges were sought on its k-mesh, at points where the ground state's bands lie at or near their edges, and where its own levels pointed to a narrower gap. So a place that symmetry doesn't fix is usually taken from those bands, and is only rough.", "The change that spin–orbit coupling makes to the gap is from HSE06 made self-consistent with it.", "Coordinates of k are in the reciprocal axes of the conventional cell."], "structure": {"cell": {"a": 5.845, "b": 5.847, "c": 13.54}, "sites": [["Ba", "2a", 0, 0, 0], ["Ba", "2a", 0, 0, 0.2926], ["Ba", "2b", 0.5, 0, 0.5083], ["Te", "2b", 0.5, 0, 0.8358], ["Cl", "2a", 0, 0, 0.6208], ["Cl", "2b", 0.5, 0, 0.1335], ["O", "8f", 0.2764, 0.2244, 0.8888]], "relaxed_in": "r²SCAN", "starting_structure": "a calculated one, made by putting other elements into a structure from the Materials Project or the Crystallography Open Database and relaxing it with the learned potential PET-OMat"}, "values": {"band_gap_eV": 4.71, "gap_type": "indirect", "valence_top_at": "near k = (0.5, 0.37, 0)", "conduction_bottom_at": "near k = (0, 0.11, 1)", "least_direct_gap_eV": 5.0, "least_direct_gap_at": "near k = (0, 0.11, 1)", "band_gap_with_spin_orbit_eV": 4.67, "least_direct_gap_with_spin_orbit_eV": 4.94}, "ground_state": {"method": "r²SCAN", "program": "dft", "energy_above_hull_meV_per_atom": 35, "band_gap_eV": 3.93, "band_gap_with_spin_orbit_eV": 3.88, "magnetic_order": "none"}, "run_times": {"this_property": ["HSE06 single point with band energies, 2 runs (10 atoms): 12 s (3×3×3 k-mesh, bands at 2 k-points) and 14 s (36 k-points, bands at 6 k-points) on 16 vCPUs (Intel Xeon).", "HSE06+SOC single point with band energies (10 atoms, 3×3×3 k-mesh, bands at 2 k-points): 2.2 min on 16 vCPUs (Intel Xeon).", "Together these used 42 vCPU-minutes."]}}